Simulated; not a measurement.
{"series": "Core levels after adsorption of the compounds MCl3 on bare Cu(111)", "what_changes": "the central atom M", "about": "These values are gathered from the members' own records, and the series may have further members that aren't given here. A pair of members is compared in the methods that have both. The methods disagree on it if two put it in opposite orders, each by more than any stated margin, and it's otherwise too close to tell if one is within that margin. Signs are counted likewise. A percentage is null where the mean size is within the margin. Agreement between methods doesn't show that they're right.", "quantities": [{"quantity": "shift of the named atom's line from the free molecule's, in eV", "methods_and_checks": ["Plane-wave PAW DFT in VASP 6.6.1, as the difference of total energies with and without a core hole, corrected on a surface for the hole's periodic images. Each functional takes the same structure, which r²SCAN+rVV10 in our DFT code relaxed, mostly from a learned potential's proposal. Each element's binding energies are tied to one measured line, so the functionals' agreement on their size shows little, and it's their changes between members that test them. The runs have a frozen core, and on our test molecules r²SCAN's 2p shifts of Al, Si, P and S were on average 6 to 7% larger than all-electron PySCF's, by up to 0.6 eV, and some metals' were off by as large a share or more. A small shift whose initial- and final-state parts nearly cancel can be off by a larger one. A member with unlike atoms of an element gives the sort that its note names. Unless the quantity names an element, that atom can be of another element from one member to the next, as the one that binds comes first. Outside metals each face has its own zero, its vacuum level, so a change of binding energy between faces includes that of their potentials, and spectra wouldn't show it as it stands. Members can differ in their site and coverage, and their own records have the known errors."], "members": [{"member": "BCl3", "note": "1s of B in BCl3, bonded to 3 Cl, and to 3 Cu of the surface; counted from free BCl3's B bonded to 3 Cl; its sort is unchecked against measurements", "r²SCAN": -3.69, "RPBE": -3.63, "PBEsol": -3.34}, {"member": "AlCl3", "note": "2p3/2 of Al in AlCl3, bonded to 3 Cl, and to 3 Cu of the surface; counted from free AlCl3's Al bonded to 3 Cl; its sort is unchecked against measurements", "r²SCAN": -3.89, "RPBE": -3.93, "PBEsol": -3.71}, {"member": "PCl3", "note": "2p3/2 of P in PCl3, bonded to 3 Cl, and to Cu of the surface; counted from free PCl3's P bonded to 3 Cl; its sort is unchecked against measurements", "r²SCAN": -2.62, "RPBE": -2.8, "PBEsol": -2.57}, {"member": "AsCl3", "note": "3d5/2 of As in AsCl3, bonded to 3 Cl, and to Cu of the surface; counted from free AsCl3's As bonded to 3 Cl; its sort is unchecked against measurements", "r²SCAN": -3.49, "RPBE": -3.57, "PBEsol": -3.33}, {"member": "InCl3", "note": "3d5/2 of In in InCl3, bonded to 3 Cl, and to 3 Cu of the surface; counted from free InCl3's In bonded to 3 Cl; its sort is unchecked against measurements", "r²SCAN": -4.09, "RPBE": -4.18, "PBEsol": -4.01}], "agreement": {"margin": 0.1, "all methods": {"on_each_member's_sign": {"agree": 5, "disagree": 0}, "on_each_pair's_order": {"agree": 9, "disagree": 0, "too_close_to_tell": 1}}, "RPBE against r²SCAN": {"on_each_member's_sign": {"agree": 5, "disagree": 0}, "on_each_pair's_order": {"agree": 9, "disagree": 0, "too_close_to_tell": 1}, "mean_difference": -0.066, "mean_absolute_difference_as_percent_of_the_mean_size": 2.5, "mean_absolute_difference_in_changes_between_members_as_percent_of_their_mean_size": 15.9}, "PBEsol against r²SCAN": {"on_each_member's_sign": {"agree": 5, "disagree": 0}, "on_each_pair's_order": {"agree": 9, "disagree": 0, "too_close_to_tell": 1}, "mean_difference": 0.164, "mean_absolute_difference_as_percent_of_the_mean_size": 4.6, "mean_absolute_difference_in_changes_between_members_as_percent_of_their_mean_size": 21.0}}}, {"quantity": "Cl 2p3/2 binding energy from the Fermi level, in eV", "methods_and_checks": ["Plane-wave PAW DFT in VASP 6.6.1, as the difference of total energies with and without a core hole, corrected on a surface for the hole's periodic images. Each functional takes the same structure, which r²SCAN+rVV10 in our DFT code relaxed, mostly from a learned potential's proposal. Each element's binding energies are tied to one measured line, so the functionals' agreement on their size shows little, and it's their changes between members that test them. The runs have a frozen core, and on our test molecules r²SCAN's 2p shifts of Al, Si, P and S were on average 6 to 7% larger than all-electron PySCF's, by up to 0.6 eV, and some metals' were off by as large a share or more. A small shift whose initial- and final-state parts nearly cancel can be off by a larger one. A member with unlike atoms of an element gives the sort that its note names. Unless the quantity names an element, that atom can be of another element from one member to the next, as the one that binds comes first. Outside metals each face has its own zero, its vacuum level, so a change of binding energy between faces includes that of their potentials, and spectra wouldn't show it as it stands. Members can differ in their site and coverage, and their own records have the known errors."], "members": [{"member": "BCl3", "note": "2p3/2 of Cl in BCl3, bonded to B, and to Cu of the surface; its sort is unchecked against measurements", "r²SCAN": 199.15, "RPBE": 199.18, "PBEsol": 199.16}, {"member": "AlCl3", "note": "2p3/2 of Cl in AlCl3, bonded to Al, and to Cu of the surface; its sort is unchecked against measurements", "r²SCAN": 198.54, "RPBE": 198.57, "PBEsol": 198.54}, {"member": "PCl3", "note": "2p3/2 of Cl in PCl3, bonded to P; its sort is unchecked against measurements", "r²SCAN": 199.31, "RPBE": 199.25, "PBEsol": 199.23}, {"member": "AsCl3", "note": "2p3/2 of Cl in AsCl3, bonded to As, and to Cu of the surface; its sort is unchecked against measurements", "r²SCAN": 198.35, "RPBE": 198.38, "PBEsol": 198.39}, {"member": "InCl3", "note": "2p3/2 of Cl in InCl3, bonded to In, and to Cu of the surface; its sort is unchecked against measurements", "r²SCAN": 197.84, "RPBE": 197.87, "PBEsol": 197.85}, {"member": "SbCl3", "note": "2p3/2 of Cl in SbCl3, bonded to Sb, and to Cu of the surface; its sort is unchecked against measurements", "r²SCAN": 198.5, "RPBE": 198.49, "PBEsol": 198.5}], "agreement": {"margin": 0.1, "all methods": {"on_each_member's_sign": {"agree": 6, "disagree": 0}, "on_each_pair's_order": {"agree": 13, "disagree": 0, "too_close_to_tell": 2}}, "RPBE against r²SCAN": {"on_each_member's_sign": {"agree": 6, "disagree": 0}, "on_each_pair's_order": {"agree": 13, "disagree": 0, "too_close_to_tell": 2}, "mean_difference": 0.00833, "mean_absolute_difference_as_percent_of_the_mean_size": 0.0, "mean_absolute_difference_in_changes_between_members_as_percent_of_their_mean_size": 5.8}, "PBEsol against r²SCAN": {"on_each_member's_sign": {"agree": 6, "disagree": 0}, "on_each_pair's_order": {"agree": 13, "disagree": 0, "too_close_to_tell": 2}, "mean_difference": -0.00333, "mean_absolute_difference_as_percent_of_the_mean_size": 0.0, "mean_absolute_difference_in_changes_between_members_as_percent_of_their_mean_size": 6.5}}}, {"quantity": "shift from the substrate's own line, of a surface atom that the species has changed, in eV", "methods_and_checks": ["Plane-wave PAW DFT in VASP 6.6.1, as the difference of total energies with and without a core hole, corrected on a surface for the hole's periodic images. Each functional takes the same structure, which r²SCAN+rVV10 in our DFT code relaxed, mostly from a learned potential's proposal. Each element's binding energies are tied to one measured line, so the functionals' agreement on their size shows little, and it's their changes between members that test them. The runs have a frozen core, and on our test molecules r²SCAN's 2p shifts of Al, Si, P and S were on average 6 to 7% larger than all-electron PySCF's, by up to 0.6 eV, and some metals' were off by as large a share or more. A small shift whose initial- and final-state parts nearly cancel can be off by a larger one. A member with unlike atoms of an element gives the sort that its note names. Unless the quantity names an element, that atom can be of another element from one member to the next, as the one that binds comes first. Outside metals each face has its own zero, its vacuum level, so a change of binding energy between faces includes that of their potentials, and spectra wouldn't show it as it stands. Members can differ in their site and coverage, and their own records have the known errors."], "members": [{"member": "BCl3", "note": "2p3/2 of surface Cu bonded to 9 Cu, and to B and Cl of the species; its sort is unchecked against measurements", "r²SCAN": -0.01, "RPBE": -0.02, "PBEsol": -0.01}, {"member": "AlCl3", "note": "2p3/2 of surface Cu bonded to 9 Cu, and to Al of the species; its sort is unchecked against measurements", "r²SCAN": 0.16, "RPBE": 0.15, "PBEsol": 0.15}, {"member": "PCl3", "note": "2p3/2 of surface Cu bonded to 9 Cu, and to P of the species; its sort is unchecked against measurements", "r²SCAN": 0.51, "RPBE": 0.49, "PBEsol": 0.47}, {"member": "AsCl3", "note": "2p3/2 of surface Cu bonded to 9 Cu, and to As of the species; its sort is unchecked against measurements", "r²SCAN": 0.39, "RPBE": 0.37, "PBEsol": 0.36}, {"member": "InCl3", "note": "2p3/2 of surface Cu bonded to 9 Cu, and to Cl of the species; its sort is unchecked against measurements", "r²SCAN": -0.34, "RPBE": -0.36, "PBEsol": -0.36}, {"member": "SbCl3", "note": "2p3/2 of surface Cu bonded to 9 Cu, and to Cl of the species; its sort is unchecked against measurements", "r²SCAN": -0.15, "RPBE": -0.17, "PBEsol": -0.16}], "agreement": {"margin": 0.1, "all methods": {"on_each_member's_sign": {"agree": 5, "disagree": 0, "too_close_to_tell": 1}, "on_each_pair's_order": {"agree": 15, "disagree": 0}}, "RPBE against r²SCAN": {"on_each_member's_sign": {"agree": 5, "disagree": 0, "too_close_to_tell": 1}, "on_each_pair's_order": {"agree": 15, "disagree": 0}, "mean_difference": -0.0167, "mean_absolute_difference_as_percent_of_the_mean_size": 6.4, "mean_absolute_difference_in_changes_between_members_as_percent_of_their_mean_size": 1.3}, "PBEsol against r²SCAN": {"on_each_member's_sign": {"agree": 5, "disagree": 0, "too_close_to_tell": 1}, "on_each_pair's_order": {"agree": 15, "disagree": 0}, "mean_difference": -0.0183, "mean_absolute_difference_as_percent_of_the_mean_size": 7.1, "mean_absolute_difference_in_changes_between_members_as_percent_of_their_mean_size": 4.5}}}]}